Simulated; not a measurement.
{"formula": "C10H12CuN4O4", "space_group": "P2_1/c", "property": "relaxed structure and formation energy", "method": {"name": "r²SCAN+rVV10", "program": "dft", "known_error": "On molecular and organic crystals with hydrogen in our tests, none with a Hubbard U, it put 14 formation energies 0.1 eV per atom below their measured enthalpies, and made volumes 5% too small, on average. Its competing phases and elements may have used one too. Put on one zero, their energies agreed within 0.13 meV per atom in nine of ten, but about one magnetic run in fifty ended in another state."}, "notes": ["The hull is built from a list of measured and predicted phases of these elements, in the same method. Most of those were relaxed by a learned potential and then loosely by DFT, which in a few left the potential's cell as it was.", "In our tests the cohesive energies of 22 transition metals missed by 0.4 eV per atom on average, and a compound carries its elements' errors in proportion.", "The formation energy leaves out zero-point energy, which matters with so much hydrogen, and in our tests those of compounds rich in N–H bonds lay 0.06 to 0.19 eV per atom below their measured enthalpies.", "An organic compound can lie far above the hull and still keep, since its bonds change only over high barriers.", "The groups are judged by their atoms' distances, and leave out bonds to metals.", "A label such as C1 counts that element's sites, in the structure's order.", "The formation energy is relative to fcc Cu, graphite, O₂ molecules, N₂ molecules and H₂ molecules.", "Our list of phases has no other structure of this formula, so none was compared.", "r²SCAN binds monovalent Cu in oxides too weakly against divalent Cu and the metal, by about 0.1 eV for each Cu atom in our test against measurement. So it makes Cu₂O unstable against CuO and Cu, though the real one is stable.", "Its gap is called direct or indirect in the zone of the magnetic cell, which is twice as large as the crystal's primitive cell and folds its bands.", "Without a U, the gap in r²SCAN+rVV10 of a compound with moments on an open d shell can be several times too narrow.", "r²SCAN+rVV10 can choose the wrong magnetic order, or give one to a crystal that really has none."], "values": {"formation_energy_eV_per_atom": -0.291, "energy_above_hull_meV_per_atom": 228, "cohesive_energy_eV_per_atom": 4.8, "band_gap_eV": 1.89, "gap_is_direct": true, "least_direct_gap_eV": 1.89, "density_g_per_cm3": 1.82, "volume_Å3_per_atom": 9.3, "magnetic_order": "antiferromagnetic", "kind_of_order_is_decided_in_this_method": true, "net_moment_μB_per_formula_unit": 0.0, "covalent_groups_of_non_metals_per_formula_unit": {"C4H4O4": 1, "C3H4N2": 2}, "dimensions_of_bonding": 1, "is_polar": false, "nearest_neighbours_Å": {"N–H": 1.02, "C–H": 1.08, "C–O": 1.24, "C–N": 1.34, "Cu–N": 1.95}, "neighbours": {"Cu": "2 N at 1.95 Å and 2 O at 1.96 Å [CuN₂O₂ square]", "C1": "2 O at 1.24 and 1.29 Å (124° apart) and 1 C at 1.51 Å", "C2": "2 H at 1.09 Å (106° apart) and 2 C at 1.51 and 1.52 Å (C–C–C 114°)", "C3 and C4": "1 H at 1.08 Å, 1 N at 1.34 Å and 1 C at 1.38 to 1.40 Å (N–C–C 108 to 110°)", "C5": "1 H at 1.08 Å and 2 C at 1.38 and 1.40 Å (C–C–C 105°)", "O1": "1 C at 1.29 Å and 1 Cu at 1.96 Å (C–O–Cu 111°)", "O2": "1 C at 1.24 Å", "N1": "1 C at 1.34 Å, 1 N at 1.34 Å (C–N–N 106°) and 1 Cu at 1.95 Å", "N2": "1 H at 1.02 Å, 1 C at 1.34 Å and 1 N at 1.34 Å (C–N–N 111°)", "H1, H2, H3, H4 and H6": "1 C at 1.08 to 1.09 Å", "H5": "1 N at 1.02 Å, facing 1 O at 1.87 Å (N–H···O 141°)"}, "lowest_mixture_of_other_formulas": [{"formula": "NH4CH2O2N", "space_group": "Ibam", "share_of_atoms": 0.71, "formation_energy_eV_per_atom": -0.731, "structure_is_from": "the Materials Project"}, {"formula": "C", "share_of_atoms": 0.258}, {"formula": "Cu", "share_of_atoms": 0.032}], "energy_above_that_mixture_meV_per_atom": 228}, "structure": {"cell": {"a": 4.716, "b": 13.313, "c": 9.261, "beta": 97.61}, "sites": [["Cu", "2a", 0, 0, 0], ["C", "4e", 0.025, 0.0086, 0.2925], ["C", "4e", 0.0757, 0.5308, 0.0624], ["C", "4e", 0.2541, 0.202, 0.0792], ["C", "4e", 0.4358, 0.7205, 0.5768], ["C", "4e", 0.4509, 0.2302, 0.534], ["O", "4e", 0.1322, 0.5451, 0.3191], ["O", "4e", 0.2443, 0.542, 0.7851], ["N", "4e", 0.2472, 0.1176, 0.0007], ["N", "4e", 0.4369, 0.1305, 0.9059], ["H", "4e", 0.0401, 0.611, 0.0408], ["H", "4e", 0.1151, 0.2092, 0.1622], ["H", "4e", 0.3073, 0.5201, 0.0747], ["H", "4e", 0.2771, 0.7422, 0.6446], ["H", "4e", 0.4886, 0.0739, 0.8394], ["H", "4e", 0.5093, 0.1568, 0.5773]], "relaxed_in": "r²SCAN+rVV10", "before_relaxation": {"source": "a measured one from the Crystallography Open Database", "space_group": "P2_1/c", "cell": {"a": 4.863, "b": 13.578, "c": 9.324, "beta": 95.56}, "sites": [["Cu", "2a", 0, 0, 0], ["C", "4e", 0.0265, 0.0032, 0.2929], ["C", "4e", 0.0731, 0.5282, 0.0627], ["C", "4e", 0.2552, 0.1975, 0.0831], ["C", "4e", 0.4365, 0.716, 0.5691], ["C", "4e", 0.4494, 0.2371, 0.5401], ["O", "4e", 0.1236, 0.5384, 0.3162], ["O", "4e", 0.233, 0.5468, 0.7834], ["N", "4e", 0.2473, 0.1158, 0.0044], ["N", "4e", 0.4381, 0.1291, 0.9109], ["H", "4e", 0.047, 0.5982, 0.0452], ["H", "4e", 0.143, 0.2094, 0.1587], ["H", "4e", 0.2696, 0.5148, 0.0668], ["H", "4e", 0.287, 0.7419, 0.6238], ["H", "4e", 0.464, 0.0847, 0.857], ["H", "4e", 0.4905, 0.178, 0.5756]]}}, "measured": ["Measured at an unlisted temperature: a = 4.863 Å, b = 13.578 Å, c = 9.324 Å and β = 95.56° (Crystal Growth & Design, 2013; COD 4507205). The relaxed volume is 6.0% smaller. In the measured cell, the relaxed fractional coordinates put every atom but H within 0.11 Å of its measured place, and every H within 0.31 Å. A measured place of H is often rough, above all where it was found with X-rays, which hardly see H and put it too near the atom that it is bonded to."], "notes_on_the_results": {"notes": ["DFT reaches this structure both by itself and after a learned potential has taken the relaxation's first steps. No distortion of lower symmetry was looked for, except any that an order of spins or orbitals brings, so the crystal may be unstable against one.", "Its volume ends 6% smaller than in the measured structure from which it began. The calculation leaves out thermal and zero-point expansion.", "The strongest bonds, judged by their lengths, form chains, and the shortest contact between those is O–H at 1.87 Å. Between atoms other than H it is O–N at 2.74 Å."]}, "run_times": {"relaxation_and_ground_state": ["The learned potential PET-MAD, first guess at the structure, which DFT may not use (62 atoms): 39 s on 4 vCPUs (AMD EPYC).", "r²SCAN+rVV10 single point, 11 runs: from 7 s (62 atoms, 12 k-points, light settings) to 27 s (124 atoms, 8 k-points, spin-polarised, light settings) on 16 vCPUs (AMD EPYC), summing to 3.0 min.", "r²SCAN+rVV10 relaxation, 7 runs (spin-polarised): from 40 s (62 atoms, 12 k-points, 10 steps) to 3.2 min (124 atoms, 48 k-points, 2 steps) on 16 vCPUs (AMD EPYC), summing to 11 min.", "r²SCAN+rVV10 single point with band energies, 2 runs (124 atoms, 48 k-points, spin-polarised): 3.8 min (bands at 34 k-points) and 5.0 min (bands at 31 k-points) on 16 vCPUs (AMD EPYC).", "Together these used 6.2 vCPU-hours."]}}